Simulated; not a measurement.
{"formula": "LaMnNiGe2", "space_group": "I-4m2", "property": "Bader charges", "method": {"name": "r²SCAN, with Bader's analysis of the density", "program": "our DFT code", "known_error": "In our tests on over 100 crystals, our DFT code's and VASP's mean charges of an element differed by 0.01 e in the median, and by about 0.3 e at most, in perchlorates, where our DFT code's match a calculation with all the electrons."}, "notes": ["A Bader charge is not an oxidation state: in a salt it's usually smaller, and in an alloy it also counts how the atoms share the space.", "Our own script averages the atoms' charges, and gives any maximum of the density on a bond between two like atoms of a non-metal or metalloid to those atoms.", "Electrons between the atoms, as in an electride, count as an atom's unless the density has a maximum there.", "The remaining notes are on the crystal's structure and ground state.", "r²SCAN can give a metal moments that are too large, or that the real one lacks, and can choose the wrong order."], "structure": {"cell": {"a": 4.207, "c": 10.397}, "sites": [["La", "2a", 0, 0, 0], ["Mn", "2c", 0, 0.5, 0.25], ["Ni", "2d", 0, 0.5, 0.75], ["Ge", "4e", 0, 0, 0.3743]], "relaxed_in": "r²SCAN", "starting_structure": "a calculated one from the Alexandria database"}, "values": {"mean_charges_e": {"La": 1.51, "Mn": 0.51, "Ni": -0.33, "Ge": -0.85}, "mean_basin_volumes_Å3": {"La": 21.6, "Mn": 13.4, "Ni": 15.3, "Ge": 20.9}}, "ground_state": {"method": "r²SCAN", "program": "our DFT code", "energy_above_hull_meV_per_atom": 19, "magnetic_order": "ferromagnetic"}, "run_times": {"this_property": ["Our DFT code, r²SCAN single point with Bader charges (5 atoms, 972 k-points, spin-polarised): 64 s on 4 vCPUs (AMD EPYC)."]}}